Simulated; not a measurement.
{"subject": "A step of wet etching: the Si–O bond of Si(OSiH₃)₂F–OSiH₃, attacked in water by HF with H₃PO₄, with 3 further water molecules", "context": "The cluster is a free molecule that stands for one site of SiO₂, with no lattice to hold it. The etchant is met in hot phosphoric acid with a fluoride. Clusters and etchants are crossed systematically, so this needn't be a workable etch, and one step's rate isn't a film's etch rate.", "cluster_smiles": "F[Si:1](O[SiH3])(O[SiH3])[O:2][SiH3]", "etchant_smiles": "[FH:3].OP(O)(O)=O", "numbered_atoms": "1 is the centre, 2 leaves it, and 3 or an atom like it attacks. Protons on N, O, S and halogens are free to move, so the names are of the starting forms.", "total_charge": 0, "method": {"search": "A learned potential (OrbMol-v2), with a correction for the solvent that we fitted to DFT, searched at random for the complexes, intermediates and saddles, with protons passing directly or by way of the other molecules. It kept only paths on which the named etchant breaks the named bond, though a water may bind the centre too, and which leave the cluster's other bonds whole. So an attack by another of the molecules, on another bond or on a capping group may be faster. Most of that search ran on a quicker network that we taught to copy the potential, which then refined the lowest. All structures are closed shells, so no path by way of radicals, or of the solid's own electrons and holes, was searched.", "structures_and_vibrations": "B3LYP-D4 in PySCF, in a C-PCM continuum of water with SMD's radii (but at least 2 Å for metals), then converged the lowest candidates, followed each saddle downhill to both its ends by relaxations in short steps, and gave the vibrations, by differences of its forces. Its basis is def2-SVP on H to F, and def2-TZVP on heavier atoms without the main groups' f functions, with diffuse functions on N, chalcogens and halogens. Every structure, vibration and energy here is from DFT or beyond. ", "energies": "Final energies are single points by PySCF, in the def2-TZVPD basis with density fitting, in SMD's continuum of water at 25 °C, with SMD18's radii for Br and I and at least 2 Å for each metal. Elements past Kr have def2's scalar-relativistic core potentials, and there is no other relativity, no spin–orbit coupling and no counterpoise correction. The second continuum is C-PCM, with 1.2 times the van der Waals radii (1.32 Å for H, and at least 2.4 Å for metals) and no surface tensions. The values in a vacuum are on the same structures. There most ions with two or more negative charges don't bind their last electrons, which only the basis holds in. CCSD(T) is a composite estimate of its basis limit in a vacuum, with ωB97M-V's solvation energy added: Hartree–Fock in quadruple zeta, MP2's correlation extrapolated from triple and quadruple zeta (both by PySCF), and Psi4's DLPNO-CCSD(T) less its local MP2 in triple zeta, with its normal cut-offs, but for a tight one on pairs and looser ones on triples. The bases are jun-cc-pV(n+d)Z for H, B to F and Al to Cl, cc-pwCVnZ for the d block, and aug-cc-pwCVnZ less its highest diffuse shell for the heavier p block, with core potentials from Cu on. The d block's outer cores and the heavier p block's d shells are correlated, and other cores are frozen. On 14 small reactions of ours, the local approximation was 0.014 eV (0.6% of their mean size) from canonical CCSD(T) on average, and at most 0.04 eV (3%), and bound every complex a little too weakly.", "charges_and_bond_orders": "Charges, Wiberg's bond orders (both in intrinsic atomic orbitals) and frontier levels are ωB97M-V's in SMD. Atoms are numbered by their lines in that point's own structure, and angles are in degrees.", "free_energies": "A free energy adds to each method's energy the zero-point and thermal terms of a rigid rotor and harmonic oscillator, with Grimme's free-rotor entropy for soft modes, at 1 mol/L. Each state is the lowest arrangement that was found for it, with no symmetry number or entropy of conformers, so values are for one bond. Changes of conformer and of hydrogen bonds, the moves of protons away from an intermediate's centre or within the reactants' and products' complexes, and a metal's uptake of water are all taken to be fast.", "barriers_and_rates": "The barrier is the largest rise in free energy along the path, from the separate reactants, their complex, or any intermediate that is reached before that rise's top. B3LYP-D4, with estimated thermal terms, judges which minima off the path are so reached. But where such a minimum seemed deep enough to raise the barrier, and its way in lay within about 30 kJ/mol of that top, ωB97M-V at 25 °C settles it for all methods. Every method's barrier is along the path that is lowest by ωB97M-V, which needn't be its own lowest. Rates are Eyring's, with no tunnelling or recrossing. The continuum is that of pure water at 25 °C at every temperature, which is a rough stand-in for a hot or concentrated bath, and its own entropy is counted in the energy. Bringing molecules together costs a gas's entropy here, so a barrier from the separate reactants probably grows too fast with temperature, by roughly 15 kJ/mol in 100 K, and these rates give no reliable activation energy."}, "known_errors": "These calculations missed their check against measurements, in every method. On 31 measured rates of molecules in water, ωB97M-V's barriers are 13 kJ/mol (17%) off on average, which is over a hundredfold in rate. It orders 49 of 53 clearly different pairs of molecules' rates rightly, but its differences are about as far off as the measured ones are large. Against 19 etch rates of Si, Ge and their compounds, each taken as one site's barrier, it's 27 kJ/mol (30%) off, and orders only 16 of 21 clear pairs rightly, so it doesn't predict selectivities. Its 22 activation energies are 30 kJ/mol (51%) too low on average. No molecule tested an oxidation, fluoride's attack on Si, or any bond of Si or Ge but Si–O, and nothing tested HfO₂, ZrO₂, a low-k film or any III–V compound but AlN. For Si–O bonds, ωB97M-V's barriers are 13 kJ/mol (19%) too high on average for four methylsiloxanes with H₃O⁺ and OH⁻, but 30 (30%) too low against six etch rates of silica. In our own tests, three new searches in place of the one, with an earlier and less thorough way of following them up, moved 102 barriers by 4 kJ/mol (6%) on average, 13 of them by over 10, and by at most 26. Converging and vibrating the structures again in a triple-zeta basis on every atom moved 21 smaller cases' barriers by 1.2 kJ/mol (1.4%) on average, and by at most 4. The forces leave out the grid's response. Adding it, on a finer grid, moved 34 structures' free energies by 0.3 kJ/mol on average (0.4% of a typical barrier), and by at most 3.", "separate_reactants": {"about": "The zero of every level is the cluster alone at 1 mol/L, and the etchant together with its waters at 1 mol/L, each in the continuum. That leaves out the coming together of HF and H₃PO₄ from a dilute bath, whose free energy is +3 kJ/mol by ωB97M-V at 1 mol/L, from three waters round each.", "cluster": {"centre": "Si2", "centre's_charge": 2.02, "centre's_neighbours": [{"atoms": "Si2–O7", "group": "O(Si), which leaves", "length_ang": 1.605, "bond_order": 0.75, "charge": -1.02, "hydrogen_bonds_accepted": 0}, {"atoms": "Si2–F1", "group": "F", "length_ang": 1.605, "bond_order": 0.63, "charge": -0.58, "hydrogen_bonds_accepted": 0, "angle_from_the_leaving_atom": 107}, {"atoms": "Si2–O3", "group": "O(Si)", "length_ang": 1.606, "bond_order": 0.75, "charge": -1.02, "hydrogen_bonds_accepted": 0, "angle_from_the_leaving_atom": 112}, {"atoms": "Si2–O5", "group": "O(Si)", "length_ang": 1.606, "bond_order": 0.75, "charge": -1.02, "hydrogen_bonds_accepted": 0, "angle_from_the_leaving_atom": 112}], "highest_filled_eV": -11.24, "lowest_empty_eV": 0.705}, "etchant_with_its_waters": {"molecules": "H₃PO₄ + HF + 3 H₂O", "highest_filled_eV": -11.449}}, "mechanism": "associative: the centre takes a new group, and the bond breaks afterwards", "lowest_path_found": [{"point": "the reactants' complex", "molecules": "Si₄H₉O₃F + H₃PO₄ + HF + 3 H₂O", "free_energy_at_25_C_kJ_per_mol": {"ωB97M-V": 31.3, "PBE0-D3(BJ)": 30.8, "r²SCAN-D4": 29.9, "LC-ωPBE-D3(BJ)": 28.6, "ωB97M-V in C-PCM": 40.6}, "energy_without_thermal_terms_by_ωB97M-V_kJ_per_mol": -36.8, "centre": "Si2", "centre's_charge": 2.0, "centre's_neighbours": [{"atoms": "Si2–O7", "group": "O(Si), which leaves", "length_ang": 1.6, "bond_order": 0.76, "charge": -1.01, "hydrogen_bonds_accepted": 0}, {"atoms": "Si2–F1", "group": "F", "length_ang": 1.609, "bond_order": 0.63, "charge": -0.58, "hydrogen_bonds_accepted": 0, "angle_from_the_leaving_atom": 108}, {"atoms": "Si2–O3", "group": "O(Si)", "length_ang": 1.593, "bond_order": 0.77, "charge": -1.01, "hydrogen_bonds_accepted": 0, "angle_from_the_leaving_atom": 113}, {"atoms": "Si2–O5", "group": "O(Si)", "length_ang": 1.62, "bond_order": 0.73, "charge": -1.01, "hydrogen_bonds_accepted": 1, "angle_from_the_leaving_atom": 112}]}, {"point": "saddle 1", "what": "Between the two ends of its descents, Si2–F9 forms and H27 moves from F9 to O17.", "unstable_mode_per_cm": "143i", "that_mode_mostly_changes": ["Si2–F9"], "free_energy_at_25_C_kJ_per_mol": {"ωB97M-V": 60.0, "PBE0-D3(BJ)": 64.4, "r²SCAN-D4": 53.7, "LC-ωPBE-D3(BJ)": 62.5, "ωB97M-V in C-PCM": 71.3}, "energy_without_thermal_terms_by_ωB97M-V_kJ_per_mol": -16.6, "centre": "Si2", "centre's_charge": 1.96, "centre's_neighbours": [{"atoms": "Si2–O7", "group": "O(Si), which leaves", "length_ang": 1.615, "bond_order": 0.74, "charge": -1.01, "hydrogen_bonds_accepted": 0}, {"atoms": "Si2–F1", "group": "F", "length_ang": 1.644, "bond_order": 0.57, "charge": -0.6, "hydrogen_bonds_accepted": 0, "angle_from_the_leaving_atom": 100}, {"atoms": "Si2–O3", "group": "O(Si)", "length_ang": 1.644, "bond_order": 0.68, "charge": -0.99, "hydrogen_bonds_accepted": 1, "angle_from_the_leaving_atom": 114}, {"atoms": "Si2–O5", "group": "O(Si)", "length_ang": 1.617, "bond_order": 0.76, "charge": -1.0, "hydrogen_bonds_accepted": 0, "angle_from_the_leaving_atom": 121}, {"atoms": "Si2–F9", "group": "F", "length_ang": 2.268, "bond_order": 0.17, "charge": -0.61, "hydrogen_bonds_accepted": 2, "angle_from_the_leaving_atom": 80}], "other_changing_bonds": [{"atoms": "F9–H27", "length_ang": 1.376, "bond_order": 0.23}, {"atoms": "O17–H27", "length_ang": 1.054, "bond_order": 0.6}]}, {"point": "intermediate 1", "what": "an adduct", "molecules": "Si₄H₉O₃F₂⁻ + H₃PO₄ + H₃O⁺ + 2 H₂O", "free_energy_at_25_C_kJ_per_mol": {"ωB97M-V": 43.2, "PBE0-D3(BJ)": 46.3, "r²SCAN-D4": 37.7, "LC-ωPBE-D3(BJ)": 44.5, "ωB97M-V in C-PCM": 56.1}, "energy_without_thermal_terms_by_ωB97M-V_kJ_per_mol": -36.2, "centre": "Si2", "centre's_charge": 1.93, "centre's_neighbours": [{"atoms": "Si2–O7", "group": "O(Si), which leaves", "length_ang": 1.665, "bond_order": 0.68, "charge": -1.0, "hydrogen_bonds_accepted": 1}, {"atoms": "Si2–F1", "group": "F", "length_ang": 1.702, "bond_order": 0.5, "charge": -0.63, "hydrogen_bonds_accepted": 0, "angle_from_the_leaving_atom": 91}, {"atoms": "Si2–O3", "group": "O(Si)", "length_ang": 1.679, "bond_order": 0.63, "charge": -0.99, "hydrogen_bonds_accepted": 1, "angle_from_the_leaving_atom": 116}, {"atoms": "Si2–O5", "group": "O(Si)", "length_ang": 1.65, "bond_order": 0.71, "charge": -1.01, "hydrogen_bonds_accepted": 0, "angle_from_the_leaving_atom": 124}, {"atoms": "Si2–F9", "group": "F", "length_ang": 1.778, "bond_order": 0.42, "charge": -0.59, "hydrogen_bonds_accepted": 1, "angle_from_the_leaving_atom": 88}]}, {"point": "saddle 2", "what": "Between the two ends of its descents, H27 moves from O15 to O7.", "unstable_mode_per_cm": "496i", "that_mode_mostly_changes": ["O15–H27", "O7–H27"], "free_energy_at_25_C_kJ_per_mol": {"ωB97M-V": 46.4, "PBE0-D3(BJ)": 47.4, "r²SCAN-D4": 38.6, "LC-ωPBE-D3(BJ)": 45.2, "ωB97M-V in C-PCM": 58.9}, "energy_without_thermal_terms_by_ωB97M-V_kJ_per_mol": -23.4, "note": "By ωB97M-V, with the thermal terms, it lies under a neighbouring minimum, and so is no barrier from that side.", "centre": "Si2", "centre's_charge": 1.96, "centre's_neighbours": [{"atoms": "Si2–O7", "group": "OH(Si), which leaves", "length_ang": 1.838, "bond_order": 0.45, "charge": -0.9, "hydrogen_bonds_accepted": 0}, {"atoms": "Si2–F1", "group": "F", "length_ang": 1.629, "bond_order": 0.61, "charge": -0.59, "hydrogen_bonds_accepted": 0, "angle_from_the_leaving_atom": 88}, {"atoms": "Si2–O3", "group": "O(Si)", "length_ang": 1.647, "bond_order": 0.69, "charge": -1.01, "hydrogen_bonds_accepted": 0, "angle_from_the_leaving_atom": 87}, {"atoms": "Si2–O5", "group": "O(Si)", "length_ang": 1.637, "bond_order": 0.71, "charge": -1.01, "hydrogen_bonds_accepted": 0, "angle_from_the_leaving_atom": 92}, {"atoms": "Si2–F9", "group": "F", "length_ang": 1.721, "bond_order": 0.49, "charge": -0.59, "hydrogen_bonds_accepted": 1, "angle_from_the_leaving_atom": 176}], "other_changing_bonds": [{"atoms": "O7–H27", "length_ang": 1.191, "bond_order": 0.43}, {"atoms": "O15–H27", "length_ang": 1.225, "bond_order": 0.4}]}, {"point": "intermediate 2", "what": "an adduct", "molecules": "Si₄H₁₀O₃F₂ + H₃PO₄ + 3 H₂O", "free_energy_at_25_C_kJ_per_mol": {"ωB97M-V": 48.3, "PBE0-D3(BJ)": 51.8, "r²SCAN-D4": 44.8, "LC-ωPBE-D3(BJ)": 48.9, "ωB97M-V in C-PCM": 59.3}, "energy_without_thermal_terms_by_ωB97M-V_kJ_per_mol": -26.0, "centre": "Si2", "centre's_charge": 1.97, "centre's_neighbours": [{"atoms": "Si2–O7", "group": "OH(Si), which leaves", "length_ang": 1.889, "bond_order": 0.4, "charge": -0.85, "hydrogen_bonds_accepted": 0}, {"atoms": "Si2–F1", "group": "F", "length_ang": 1.623, "bond_order": 0.61, "charge": -0.58, "hydrogen_bonds_accepted": 0, "angle_from_the_leaving_atom": 87}, {"atoms": "Si2–O3", "group": "O(Si)", "length_ang": 1.641, "bond_order": 0.69, "charge": -1.01, "hydrogen_bonds_accepted": 0, "angle_from_the_leaving_atom": 85}, {"atoms": "Si2–O5", "group": "O(Si)", "length_ang": 1.63, "bond_order": 0.72, "charge": -1.01, "hydrogen_bonds_accepted": 0, "angle_from_the_leaving_atom": 91}, {"atoms": "Si2–F9", "group": "F", "length_ang": 1.705, "bond_order": 0.5, "charge": -0.59, "hydrogen_bonds_accepted": 1, "angle_from_the_leaving_atom": 175}]}, {"point": "saddle 3", "what": "Between the two ends of its descents, Si2–O7 breaks.", "unstable_mode_per_cm": "46i", "that_mode_mostly_changes": ["Si2–O7"], "free_energy_at_25_C_kJ_per_mol": {"ωB97M-V": 53.9, "PBE0-D3(BJ)": 60.0, "r²SCAN-D4": 55.6, "LC-ωPBE-D3(BJ)": 55.8, "ωB97M-V in C-PCM": 61.9}, "energy_without_thermal_terms_by_ωB97M-V_kJ_per_mol": -19.7, "centre": "Si2", "centre's_charge": 1.99, "centre's_neighbours": [{"atoms": "Si2–O7", "group": "OH(Si), which leaves", "length_ang": 2.095, "bond_order": 0.28, "charge": -0.86, "hydrogen_bonds_accepted": 0}, {"atoms": "Si2–F1", "group": "F", "length_ang": 1.618, "bond_order": 0.61, "charge": -0.57, "hydrogen_bonds_accepted": 0, "angle_from_the_leaving_atom": 81}, {"atoms": "Si2–O3", "group": "O(Si)", "length_ang": 1.644, "bond_order": 0.69, "charge": -1.0, "hydrogen_bonds_accepted": 1, "angle_from_the_leaving_atom": 85}, {"atoms": "Si2–O5", "group": "O(Si)", "length_ang": 1.611, "bond_order": 0.76, "charge": -1.01, "hydrogen_bonds_accepted": 0, "angle_from_the_leaving_atom": 87}, {"atoms": "Si2–F9", "group": "F", "length_ang": 1.648, "bond_order": 0.57, "charge": -0.61, "hydrogen_bonds_accepted": 0, "angle_from_the_leaving_atom": 174}]}, {"point": "the products' complex", "molecules": "Si₃H₆O₂F₂ + H₃PO₄ + SiH₄O + 3 H₂O", "free_energy_at_25_C_kJ_per_mol": {"ωB97M-V": 34.2, "PBE0-D3(BJ)": 34.0, "r²SCAN-D4": 30.7, "LC-ωPBE-D3(BJ)": 34.7, "ωB97M-V in C-PCM": 41.2}, "energy_without_thermal_terms_by_ωB97M-V_kJ_per_mol": -36.5, "centre": "Si2", "centre's_charge": 2.06, "centre's_neighbours": [{"atoms": "Si2–O7", "group": "OH(Si), which leaves", "length_ang": 3.255, "bond_order": 0, "charge": -0.89, "hydrogen_bonds_accepted": 1}, {"atoms": "Si2–F1", "group": "F", "length_ang": 1.593, "bond_order": 0.65, "charge": -0.56, "hydrogen_bonds_accepted": 0}, {"atoms": "Si2–O3", "group": "O(Si)", "length_ang": 1.613, "bond_order": 0.74, "charge": -1.0, "hydrogen_bonds_accepted": 1}, {"atoms": "Si2–O5", "group": "O(Si)", "length_ang": 1.577, "bond_order": 0.8, "charge": -1.01, "hydrogen_bonds_accepted": 0}, {"atoms": "Si2–F9", "group": "F", "length_ang": 1.598, "bond_order": 0.65, "charge": -0.57, "hydrogen_bonds_accepted": 0}]}], "barrier": {"at_25_C_kJ_per_mol": {"ωB97M-V": 60.0, "PBE0-D3(BJ)": 64.4, "r²SCAN-D4": 55.6, "LC-ωPBE-D3(BJ)": 62.5, "ωB97M-V in C-PCM": 71.3}, "range_over_the_methods_kJ_per_mol": 15.7, "that_range_as_percent_of_ωB97M-V's_barrier": 26, "by_ωB97M-V_it_runs": "from the separate reactants to saddle 1", "its_parts_by_ωB97M-V_kJ_per_mol": {"energy_in_a_vacuum": -35.8, "the_continuum": 19.2, "zero_point_energy": 11.4, "thermal_enthalpy": -3.6, "minus_T_times_entropy": 68.8}, "the_same_rise_by_the_structures'_B3LYP-D4_kJ_per_mol": 60.8}, "rates": [{"celsius": 25, "barrier_by_ωB97M-V_kJ_per_mol": 60.0, "log10_of_the_rate_per_second_with_1_mol_per_L_of_etchant_with_its_parts_together": {"ωB97M-V": 2.3, "PBE0-D3(BJ)": 1.5, "r²SCAN-D4": 3.0, "LC-ωPBE-D3(BJ)": 1.9, "ωB97M-V in C-PCM": 0.3}}, {"celsius": 80, "barrier_by_ωB97M-V_kJ_per_mol": 72.5, "log10_of_the_rate_per_second_with_1_mol_per_L_of_etchant_with_its_parts_together": {"ωB97M-V": 2.1, "PBE0-D3(BJ)": 1.5, "r²SCAN-D4": 2.9, "LC-ωPBE-D3(BJ)": 1.8, "ωB97M-V in C-PCM": 0.5}}, {"celsius": 160, "barrier_by_ωB97M-V_kJ_per_mol": 90.6, "log10_of_the_rate_per_second_with_1_mol_per_L_of_etchant_with_its_parts_together": {"ωB97M-V": 2.0, "PBE0-D3(BJ)": 1.5, "r²SCAN-D4": 2.8, "LC-ωPBE-D3(BJ)": 1.7, "ωB97M-V in C-PCM": 0.7}}], "another_path": {"mechanism": "associative: the centre takes a new group, and the bond breaks afterwards", "points": ["the reactants' complex", "saddle 1", "intermediate 1", {"point": "saddle 4", "what": "Between the two ends of its descents, Si2–O7 breaks and H35 moves from O17 to O7.", "unstable_mode_per_cm": "160i", "that_mode_mostly_changes": ["Si2–O7"], "free_energy_at_25_C_kJ_per_mol": {"ωB97M-V": 55.4, "PBE0-D3(BJ)": 64.8, "r²SCAN-D4": 57.4, "LC-ωPBE-D3(BJ)": 61.3, "ωB97M-V in C-PCM": 67.1}, "energy_without_thermal_terms_by_ωB97M-V_kJ_per_mol": -18.9, "centre": "Si2", "centre's_charge": 2.0, "centre's_neighbours": [{"atoms": "Si2–O7", "group": "OH(Si), which leaves", "length_ang": 2.312, "bond_order": 0.19, "charge": -0.88, "hydrogen_bonds_accepted": 0}, {"atoms": "Si2–F1", "group": "F", "length_ang": 1.606, "bond_order": 0.63, "charge": -0.56, "hydrogen_bonds_accepted": 0, "angle_from_the_leaving_atom": 79}, {"atoms": "Si2–O3", "group": "O(Si)", "length_ang": 1.602, "bond_order": 0.77, "charge": -1.0, "hydrogen_bonds_accepted": 0, "angle_from_the_leaving_atom": 84}, {"atoms": "Si2–O5", "group": "O(Si)", "length_ang": 1.608, "bond_order": 0.76, "charge": -1.01, "hydrogen_bonds_accepted": 0, "angle_from_the_leaving_atom": 82}, {"atoms": "Si2–F9", "group": "F", "length_ang": 1.652, "bond_order": 0.56, "charge": -0.58, "hydrogen_bonds_accepted": 1, "angle_from_the_leaving_atom": 175}], "other_changing_bonds": [{"atoms": "O17–H35", "length_ang": 1.56, "bond_order": 0.17}]}, "the products' complex"], "barrier_at_25_C_kJ_per_mol": {"ωB97M-V": 60.0, "PBE0-D3(BJ)": 64.8, "r²SCAN-D4": 57.4, "LC-ωPBE-D3(BJ)": 62.5, "ωB97M-V in C-PCM": 71.3}}, "net_reaction": {"about": "That bond's reaction with the neutral reagent, between separate molecules in the continuum with no explicit water, each at 1 mol/L but for water, which is pure. Against eight measured equilibria, ωB97M-V's net reactions are 28 kJ/mol (109%) too favourable for the four in which HF replaces a borate's OH, and 6 (47%) off on average for the rest. Against the NBS tables (Wagman et al., J. Phys. Chem. Ref. Data 11, Suppl. 2, 1982), ωB97M-V in SMD hydrates a lone HF 14 kJ/mol (43%) too weakly, and a water 4 kJ/mol (16%) too strongly, which by itself makes the side with HF too high.", "smiles": "F + F[Si](O[SiH3])(O[SiH3])O[SiH3] >> F[Si](F)(O[SiH3])O[SiH3] + O[SiH3]", "free_energy_at_25_C_kJ_per_mol": {"ωB97M-V": -23.7, "PBE0-D3(BJ)": -21.8, "r²SCAN-D4": -26.6, "LC-ωPBE-D3(BJ)": -19.7, "CCSD(T)": -23.1, "ωB97M-V in C-PCM": -20.4}, "energy_without_thermal_terms_by_ωB97M-V_kJ_per_mol": -16.1}, "starts_in_the_search": 9686, "series": ["Si–OSiH₃, with F or OSiH₃ on the centre, in which what changes is the number of OSiH₃ groups on the centre", "Si(OSiH₃)₂R–OSiH₃, in which what changes is the group R on the centre", "Si(OSiH₃)₂F–OSiH₃ with each etchant"], "structures_ang": {"the separate cluster": ["F -1.086 2.367 -0.563", "Si -0.433 0.937 -0.238", "O 0.934 1.213 0.558", "Si 2.558 0.988 0.772", "O -1.490 0.125 0.658", "Si -1.911 -0.629 2.069", "O -0.168 0.209 -1.644", "Si -0.313 -1.086 -2.662", "H 3.202 2.317 0.859", "H 2.765 0.236 2.030", "H 3.104 0.226 -0.376", "H -2.403 -1.984 1.737", "H -2.980 0.158 2.723", "H -0.724 -0.715 2.952", "H 1.004 -1.755 -2.765", "H -0.735 -0.583 -3.988", "H -1.322 -2.026 -2.122"], "the reactants' complex": ["F -0.833 -1.969 3.098", "Si -0.383 -1.137 1.796", "O -0.482 -2.112 0.541", "Si -0.920 -3.313 -0.497", "O 1.159 -0.701 2.031", "Si 2.091 0.637 2.391", "O -1.349 0.134 1.678", "Si -2.480 1.246 2.130", "F 0.155 3.288 -3.262", "O 0.115 -0.738 -2.229", "P 1.268 0.277 -1.921", "O 1.479 1.273 -3.024", "O 2.555 -0.561 -1.720", "O 0.955 0.963 -0.542", "O 2.709 -2.288 0.162", "O -1.067 2.619 -0.886", "O -2.229 0.252 -1.802", "H -1.995 -2.824 -1.387", "H 0.260 -3.727 -1.283", "H -1.419 -4.460 0.299", "H 2.577 0.475 3.780", "H 1.273 1.863 2.287", "H 3.236 0.664 1.460", "H -1.860 2.589 2.091", "H -3.610 1.178 1.177", "H -2.949 0.940 3.501", "H 0.192 1.620 -0.562", "H -0.832 -0.384 -2.070", "H 0.716 2.448 -3.176", "H 2.592 -1.260 -0.967", "H 3.629 -2.369 0.459", "H 2.229 -1.894 0.916", "H -1.288 3.316 -0.250", "H -2.007 1.120 -1.398", "H -0.775 3.074 -1.705", "H -2.712 -0.237 -1.117"], "saddle 1": ["F -2.962 -2.029 -0.417", "Si -1.669 -1.085 -0.790", "O -0.494 -1.935 -0.016", "Si 0.545 -3.173 -0.429", "O -1.734 -1.210 -2.401", "Si -0.989 -0.578 -3.741", "O -2.094 0.286 -0.050", "Si -3.245 0.938 0.936", "F 0.094 0.219 -1.368", "O 0.808 0.166 4.343", "P 0.679 0.084 2.771", "O -0.363 -1.082 2.554", "O 1.965 -0.183 2.063", "O 0.017 1.444 2.453", "O 0.127 2.407 0.158", "O 2.870 2.694 -0.502", "O 2.337 0.110 -0.450", "H 1.418 -3.392 0.742", "H -0.243 -4.390 -0.731", "H 1.337 -2.779 -1.614", "H -1.736 -1.146 -4.891", "H -1.106 0.896 -3.790", "H 0.421 -1.011 -3.842", "H -2.905 2.363 1.137", "H -3.265 0.230 2.236", "H -4.576 0.828 0.291", "H 1.374 0.105 -0.877", "H 1.172 -0.629 4.771", "H -0.392 -1.439 1.628", "H -0.038 1.641 -0.446", "H 1.051 2.672 -0.039", "H 0.092 1.843 1.471", "H 3.513 3.010 0.154", "H 3.131 3.107 -1.341", "H 2.656 1.061 -0.528", "H 2.201 -0.040 0.553"], "intermediate 1": ["F -2.786 -1.544 -0.335", "Si -1.383 -0.777 -0.916", "O -0.393 -1.790 -0.015", "Si 0.485 -3.160 -0.337", "O -1.759 -1.189 -2.469", "Si -1.091 -0.945 -3.959", "O -1.824 0.659 -0.198", "Si -3.197 1.069 0.647", "F 0.067 0.056 -1.520", "O 1.130 -0.268 4.410", "P 0.888 -0.038 2.867", "O -0.338 -0.961 2.512", "O 2.077 -0.347 2.018", "O 0.439 1.444 2.868", "O 0.032 2.549 0.654", "O 2.596 2.827 -0.481", "O 2.358 0.245 -0.417", "H 1.129 -3.565 0.931", "H -0.417 -4.232 -0.823", "H 1.509 -2.875 -1.369", "H -1.982 -1.612 -4.937", "H -1.009 0.499 -4.283", "H 0.259 -1.552 -4.043", "H -3.042 2.500 0.995", "H -3.322 0.277 1.891", "H -4.406 0.899 -0.191", "H 1.461 0.126 -0.856", "H 1.412 -1.168 4.653", "H -0.356 -1.299 1.571", "H -0.492 1.894 0.140", "H 0.879 2.682 0.177", "H 0.287 1.904 1.934", "H 3.250 3.236 0.109", "H 2.745 3.223 -1.355", "H 2.552 1.239 -0.456", "H 2.240 -0.004 0.583"], "saddle 2": ["F -0.579 -0.705 1.667", "Si 0.182 0.660 1.206", "O 0.453 1.892 2.264", "Si 1.658 2.449 3.246", "O 0.599 0.778 -0.373", "Si 0.222 1.614 -1.740", "O -1.475 1.396 0.906", "Si -2.032 2.836 1.570", "F 1.686 -0.079 1.600", "O -1.399 -4.070 -2.274", "P -0.978 -2.839 -1.360", "O -0.336 -1.736 -2.252", "O 0.110 -3.419 -0.400", "O -2.218 -2.361 -0.696", "O -3.061 0.050 -0.321", "O 2.190 -1.734 -2.575", "O 2.332 -2.202 0.113", "H 1.942 1.476 4.327", "H 1.173 3.718 3.834", "H 2.892 2.702 2.464", "H 1.197 1.222 -2.783", "H 0.336 3.070 -1.479", "H -1.151 1.315 -2.205", "H -2.152 2.748 3.040", "H -1.170 3.967 1.170", "H -3.380 3.010 0.978", "H -2.250 0.728 0.298", "H -0.664 -4.523 -2.723", "H 0.683 -1.750 -2.419", "H 0.957 -2.896 -0.187", "H -2.703 -0.885 -0.480", "H -3.183 0.448 -1.199", "H 2.493 -0.853 -2.849", "H 2.461 -1.828 -1.632", "H 2.974 -2.775 0.559", "H 2.191 -1.426 0.704"], "intermediate 2": ["F -0.615 -0.687 1.701", "Si 0.193 0.638 1.225", "O 0.447 1.888 2.256", "Si 1.638 2.471 3.245", "O 0.567 0.743 -0.358", "Si 0.243 1.596 -1.730", "O -1.497 1.425 0.923", "Si -2.046 2.869 1.616", "F 1.674 -0.109 1.620", "O -1.372 -4.110 -2.259", "P -0.977 -2.867 -1.348", "O -0.350 -1.759 -2.248", "O 0.124 -3.423 -0.387", "O -2.221 -2.405 -0.685", "O -3.107 0.070 -0.389", "O 2.174 -1.750 -2.615", "O 2.362 -2.202 0.076", "H 1.909 1.515 4.343", "H 1.136 3.747 3.802", "H 2.877 2.712 2.470", "H 1.234 1.190 -2.750", "H 0.381 3.047 -1.450", "H -1.126 1.326 -2.223", "H -2.138 2.746 3.084", "H -1.170 3.985 1.212", "H -3.397 3.047 1.038", "H -2.193 0.842 0.359", "H -0.626 -4.547 -2.707", "H 0.663 -1.772 -2.433", "H 0.976 -2.900 -0.201", "H -2.754 -0.856 -0.519", "H -3.173 0.450 -1.280", "H 2.466 -0.870 -2.899", "H 2.458 -1.835 -1.675", "H 3.012 -2.777 0.508", "H 2.223 -1.437 0.678"], "saddle 3": ["F 1.166 1.947 2.703", "Si 0.901 0.881 1.514", "O -0.085 -0.399 1.818", "Si -1.257 -0.773 2.950", "O 1.183 1.309 -0.013", "Si 0.804 2.287 -1.288", "O -0.878 1.979 1.383", "Si -1.258 3.429 2.146", "F 2.321 0.081 1.763", "O -0.631 -3.169 -2.343", "P -0.678 -1.867 -1.482", "O 0.236 -0.775 -2.149", "O 0.028 -2.301 -0.133", "O -2.059 -1.352 -1.325", "O -2.690 0.979 -0.104", "O 2.794 -1.402 -2.090", "O 1.783 -3.880 -2.911", "H -1.068 -2.196 3.299", "H -2.598 -0.563 2.368", "H -1.066 0.092 4.135", "H 1.723 1.945 -2.394", "H 1.019 3.697 -0.881", "H -0.600 2.112 -1.710", "H -2.557 3.865 1.585", "H -1.373 3.213 3.603", "H -0.202 4.419 1.847", "H -1.601 1.559 0.777", "H 0.310 -3.505 -2.573", "H 1.224 -0.964 -2.134", "H 0.036 -1.613 0.580", "H -2.429 0.127 -0.544", "H -3.451 0.753 0.452", "H 3.175 -1.318 -1.200", "H 3.386 -0.899 -2.673", "H 2.289 -3.087 -2.620", "H 2.103 -4.609 -2.357"], "the products' complex": ["F -0.334 -1.848 3.043", "Si -0.875 -0.417 2.598", "O -2.025 -0.585 1.480", "Si -3.307 -1.596 1.075", "O 0.290 0.534 2.126", "Si 1.400 1.714 1.793", "O 0.618 -1.880 0.103", "Si 1.989 -2.545 0.748", "F -1.544 0.169 3.925", "O -0.693 2.163 -2.611", "P -0.764 0.929 -1.675", "O 0.552 0.431 -1.166", "O -1.706 1.414 -0.492", "O -1.553 -0.131 -2.506", "O -1.060 -2.576 -1.920", "O 1.150 3.837 -2.119", "O 2.855 1.760 -1.841", "H -2.781 -2.963 0.877", "H -3.874 -1.051 -0.173", "H -4.292 -1.566 2.177", "H 0.775 2.742 0.937", "H 2.558 1.091 1.124", "H 1.818 2.312 3.081", "H 2.530 -1.706 1.845", "H 1.604 -3.875 1.271", "H 3.042 -2.701 -0.288", "H -1.389 -1.119 -2.264", "H 1.896 3.198 -1.964", "H 0.657 -0.982 -0.329", "H -1.835 0.751 0.222", "H -1.824 -3.108 -1.650", "H -0.478 -2.506 -1.124", "H 0.025 2.879 -2.387", "H 1.009 4.283 -1.269", "H 2.096 1.195 -1.559", "H 3.469 1.753 -1.091"], "saddle 4": ["F 0.689 1.779 2.874", "Si -0.071 1.186 1.588", "O -0.647 -0.303 1.718", "Si -0.570 -1.801 2.414", "O 0.389 1.746 0.154", "Si 0.110 2.915 -0.984", "O 1.968 0.105 1.447", "Si 3.165 0.002 2.590", "F -1.468 2.042 1.795", "O -2.121 -2.444 -2.739", "P -1.604 -1.582 -1.505", "O -1.075 -0.209 -2.050", "O -0.597 -2.403 -0.791", "O -2.877 -1.209 -0.692", "O -3.456 1.182 -0.019", "O 1.349 -0.161 -3.064", "O 1.941 -1.437 -0.618", "H -1.821 -2.515 2.089", "H -0.469 -1.618 3.883", "H 0.608 -2.555 1.941", "H 0.500 4.232 -0.429", "H -1.322 2.937 -1.360", "H 0.944 2.596 -2.162", "H 2.598 -0.487 3.869", "H 4.199 -0.946 2.109", "H 3.768 1.339 2.802", "H -2.876 1.532 0.684", "H -2.823 -2.025 -3.268", "H -0.157 -0.212 -2.468", "H 1.040 -1.844 -0.618", "H -3.049 -0.232 -0.423", "H -3.326 1.786 -0.769", "H 1.635 0.731 -3.320", "H 1.485 -0.714 -3.851", "H 1.994 -0.493 0.623", "H 1.947 -0.920 -1.449"]}, "run_times": ["search by a learned potential (OrbMol-v2) plus a model of solvation (36 atoms): 803 s on 32 vCPUs (AMD EPYC).", "convergence of saddles, with the descents to their ends, by B3LYP-D4 in C-PCM water, in PySCF, 4 runs (36 atoms): 1,427 to 2,247 s each on 16 vCPUs (AMD EPYC, Intel Xeon).", "relaxation of the lowest candidates by B3LYP-D4 in C-PCM water, in PySCF, 4 runs (36 atoms): 1,101 to 1,421 s each on 16 vCPUs (AMD EPYC, Intel Xeon).", "vibrations by B3LYP-D4 in C-PCM water, in PySCF, 16 runs (36 atoms): 800 to 1,552 s each on 32 vCPUs (AMD EPYC, Intel Xeon).", "search by a learned potential (OrbMol-v2) plus a model of solvation, 3 runs (13 to 19 atoms): 125 to 689 s each on 16 vCPUs (AMD EPYC, Intel Xeon).", "relaxation of the lowest candidates by B3LYP-D4 in C-PCM water, in PySCF, 2 runs (17 to 19 atoms): 213 to 320 s each on 8 vCPUs (AMD EPYC).", "vibrations by B3LYP-D4 in C-PCM water, in PySCF, 3 runs (13 to 19 atoms): 110 to 299 s each on 16 vCPUs (AMD EPYC, Intel Xeon).", "search by a learned potential (OrbMol-v2) plus a model of solvation, 2 runs (2 to 6 atoms): 11 to 18 s each on 4 vCPUs (AMD EPYC).", "relaxation of the lowest candidates by B3LYP-D4 in C-PCM water, in PySCF, 3 runs (2 to 13 atoms): 12 to 272 s each on 4 vCPUs (AMD EPYC).", "vibrations by B3LYP-D4 in C-PCM water, in PySCF, 2 runs (2 to 6 atoms): 7 to 21 s each on 4 vCPUs (AMD EPYC).", "def2-TZVPD single points in PySCF, in four functionals in SMD water, and in ωB97M-V also in C-PCM and a vacuum, 8 runs (36 atoms): 747 to 1,120 s each on 16 vCPUs (AMD EPYC, Intel Xeon).", "def2-TZVPD single points in PySCF, in four functionals in SMD water, and in ωB97M-V also in C-PCM and a vacuum, 5 runs (2 to 19 atoms): 11 to 360 s each on 4 vCPUs (AMD EPYC)."]}